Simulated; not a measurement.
{"formula": "Ba5Zn3", "space_group": "P4/mmm", "property": "Bader charges", "method": {"name": "r²SCAN+rVV10, with Bader's analysis of the density", "program": "our DFT code", "known_error": "In our tests on over 100 crystals, our DFT code's and VASP's mean charges of an element differed by 0.01 e in the median, and by about 0.3 e at most, in perchlorates, where our DFT code's match a calculation with all the electrons."}, "notes": ["Sites are numbered by element in the order of the structure's list, and are given only where an element's atoms differ by 0.05 e or more.", "A Bader charge is not an oxidation state: in a salt it's usually smaller, and in an alloy it also counts how the atoms share the space.", "Our own script averages the atoms' charges, and gives any maximum of the density on a bond between two like atoms of a non-metal or metalloid to those atoms.", "Electrons between the atoms, as in an electride, count as an atom's unless the density has a maximum there."], "caution": "The crystal's structure or ground state is in some doubt; see the notes after the results.", "values": {"mean_charges_e": {"Ba": 0.81, "Zn": -1.35}, "charges_of_unlike_sites_e": {"Ba1": 1.05, "Ba2": 0.76, "Ba3": 0.74, "Zn1": -1.49, "Zn2": -1.28}, "mean_basin_volumes_Å3": {"Ba": 39.3, "Zn": 41.2}}, "structure": {"cell": {"a": 4.096, "c": 19.088}, "sites": [["Ba", "1a", 0, 0, 0], ["Ba", "2g", 0, 0, 0.2053], ["Ba", "2h", 0.5, 0.5, 0.4008], ["Zn", "1b", 0, 0, 0.5], ["Zn", "2h", 0.5, 0.5, 0.1082]], "relaxed_in": "r²SCAN+rVV10", "starting_structure": "a calculated one from the Alexandria database"}, "ground_state": {"method": "r²SCAN+rVV10", "program": "our DFT code", "energy_above_hull_meV_per_atom": 11, "magnetic_order": "none"}, "notes_on_the_results": {"notes": ["The remaining notes are on the crystal's structure and ground state.", "Learned potentials relaxed some other structures of this formula and put them higher, and DFT didn't calculate them, so one may still be lower."]}, "run_times": {"this_property": ["Our DFT code, r²SCAN+rVV10 single point with Bader charges (8 atoms, 288 k-points): 34 s on 4 vCPUs (AMD EPYC)."]}}